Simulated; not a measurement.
{"formula": "AgZnAl4", "space_group": "C2/m", "property": "optical response and colour of a metal", "method": {"name": "r²SCAN", "program": "dft", "known_error": "In our tests on 21 metals, its reflectance near 633 nm missed the measured one by 4 percentage points in the median, but by 19 to 28 in copper, TiN and AuAl₂, and in an earlier test by 38 in VN."}, "notes": ["The spectrum is that of independent particles, without local fields or spin–orbit coupling. The free electrons' damping isn't calculated, but taken as 0.1 eV. The transitions between bands are smeared by 0.1 eV, and their lifetimes, which would smooth peaks and dips, are left out.", "A reflectance is a flat surface's at normal incidence, and the colour is that of its mirror reflection in daylight. They and ε are means over polarisations. The film is free-standing and has that mean ε, and the sunlight is AM1.5G. The sphere is far smaller than the wavelength, and a value for a range is a mean over photon energy. The dip is the lowest clear local minimum from 390 to 750 nm, and its place is only rough.", "The lowest plasmon is taken as the first energy at which ε₁ rises through zero with an ε₂ under 2, or under 5 if that zero is sharp. The strongest peak of energy loss can lie far higher. Over 8 eV ε₁ often grazes zero, so the plasmon can be many eV wide, and another zero could have counted. Its energy hasn't been tested against measurement."], "structure": {"cell": {"a": 14.451, "b": 2.862, "c": 4.898, "beta": 109.44}, "sites": [["Ag", "2a", 0, 0, 0], ["Zn", "2d", 0, 0.5, 0.5], ["Al", "4i", 0.1664, 0, 0.8331], ["Al", "4i", 0.3345, 0, 0.6628]], "relaxed_in": "r²SCAN", "starting_structure": "a calculated one from the Alexandria database"}, "values": {"unscreened_plasma_energy_of_free_electrons_eV": 9.17, "least_unscreened_plasma_energy_over_polarisations_eV": 8.79, "polarisation_of_plasmon_and_onset": "none, as they are those of the mean ε", "lowest_plasmon_eV": 15.01, "interband_onset_eV": null, "reflectance_percent": {"450 nm": 81, "550 nm": 81, "633 nm": 81, "650 nm": 81}, "permittivity_at_633_nm": {"ε1": -35, "ε2": 32}, "dip_in_reflectance": {"wavelength_nm": 720, "reflectance_percent": 80}, "interband_ε2": {"0.5 eV": 118, "0.75 eV": 65, "1 eV": 47, "1.25 eV": 45, "1.5 eV": 39, "2 eV": 29, "3 eV": 13, "5 eV": 2.0}, "plasmonic_quality_−ε1/ε2_at_633_nm": 1.1, "colour_CIELAB": {"L*": 92, "a*": 0, "b*": 0, "C*": 0}, "sunlight_absorbed_by_an_opaque_piece_percent": 16, "daylight_through_a_10_nm_film_percent": 10, "width_of_hyperbolic_range_eV": 0.0, "absorption_of_a_small_sphere_in_water_um2_per_um3": {"400 to 700 nm": 5.6, "700 to 1350 nm": 1.7}, "mean_interband_ε2_from_800_to_2500_nm": 57}, "ground_state": {"method": "r²SCAN", "program": "dft", "energy_above_hull_meV_per_atom": 26, "magnetic_order": "none"}, "notes_on_the_results": {"notes": ["The free electrons' plasma energy is 9.17 eV (9.7 nearly perpendicular to the bc plane, 9.0 along b and 8.8 at 6° from c). With the transitions between bands, the lowest plasmon lies at 15.01 eV, where the mean ε₁ rises through zero and ε₂, with the free electrons' part, is 0.46.", "The mean ε₂ of the transitions between bands is already over 1 at 0.3 eV, the lowest energy that is looked at, so no onset is given. A clear window, in which it stays under 1 just above the plasmon, is looked for only where the plasmon lies under 5 eV.", "At 633 nm, depending on the polarisation, the reflectance runs from 80 to 83%, a contrast of 4 points by the unrounded values.", "The absorption of a small sphere of it in water has no strong, clear peak between 0.5 and 5 eV, but rises to 57 μm² per μm³ by 5 eV. The sphere's plasmon needs ε₁ near −3.5 and a small ε₂."]}, "run_times": {"this_property": ["r²SCAN single point with independent-particle optics (6 atoms, 675 k-points, 53 bands, k·p interpolation between the k-points): 57 s on 4 vCPUs (AMD EPYC)."]}}